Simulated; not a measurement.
{"series": "exchange with a surface group, as the reaction changes (crystal: Si; face: (001)-2×1; cover of the other sites: Cl; strain: strained by +1.5% in its plane; at a surface Si atom)", "what_changes": "the reaction", "about": "These values are gathered from the members' own records, and the series may have further members that aren't given here. A pair of members is compared in the methods that have both. The methods disagree on it if two put it in opposite orders, each by more than any stated margin, and it's otherwise too close to tell if one is within that margin. Signs are counted likewise. A percentage is null where the mean size is within the margin. Agreement between methods doesn't show that they're right.", "quantities": [{"quantity": "the barrier from the lowest earlier minimum on the surface to the saddle, in eV", "methods_and_checks": ["Plane-wave PAW DFT on slabs in the DFT code, with no zero-point terms. A learned potential proposed the structures, r²SCAN+rVV10 converged them, and any other method is a single point on those. This sort of step hasn't been checked against measurements. Where 17 of our saddles' energies from the gas were set against experiments, mostly for small molecules on silicon and metals, r²SCAN+rVV10 was off by 0.38 eV on average (70% of their mean size), and too low in 16. On the same structures the error was 0.30 eV (55%) in rev-vdW-DF2, 0.28 eV (51%) in RPBE. RPBE has no dispersion term, so can put a state that dispersion binds, as it does a large adsorbed molecule, far too high. The methods' agreement is therefore also counted without it. A value “on a cluster” is a hybrid's on the slab, corrected to the named method on a cluster that is cut from it, and so isn't independent of that hybrid's."], "members": [{"member": "GeH₄(g) + Cl* → H* + GeH₃Cl(g)", "r²SCAN+rVV10": 1.59, "CCSD(T) on a cluster": 1.72, "HSE06-D3(BJ)": 1.54, "rev-vdW-DF2": 1.46, "RPBE": 2.04, "ωB97M-V": 1.62}, {"member": "H₂(g) + Cl* → H* + HCl(g)", "r²SCAN+rVV10": 1.92, "CCSD(T) on a cluster": 2.1, "HSE06-D3(BJ)": 1.93, "rev-vdW-DF2": 1.88, "RPBE": 2.27, "ωB97M-V": 2.01}, {"member": "SiH₄(g) + Cl* → H* + SiH₃Cl(g)", "r²SCAN+rVV10": 1.52, "CCSD(T) on a cluster": 1.67, "HSE06-D3(BJ)": 1.49, "rev-vdW-DF2": 1.44, "RPBE": 1.99, "ωB97M-V": 1.59}], "agreement": {"margin": 0.03, "all methods but CCSD(T) on a cluster and RPBE": {"on_each_member's_sign": {"agree": 3, "disagree": 0}, "on_each_pair's_order": {"agree": 2, "disagree": 0, "too_close_to_tell": 1}}, "all methods": {"on_each_member's_sign": {"agree": 3, "disagree": 0}, "on_each_pair's_order": {"agree": 2, "disagree": 0, "too_close_to_tell": 1}}, "HSE06-D3(BJ) against r²SCAN+rVV10": {"on_each_member's_sign": {"agree": 3, "disagree": 0}, "on_each_pair's_order": {"agree": 3, "disagree": 0}, "mean_difference": -0.0233, "mean_absolute_difference_as_percent_of_the_mean_size": 1.8, "mean_absolute_difference_in_changes_between_members_as_percent_of_their_mean_size": 15.0}, "rev-vdW-DF2 against r²SCAN+rVV10": {"on_each_member's_sign": {"agree": 3, "disagree": 0}, "on_each_pair's_order": {"agree": 2, "disagree": 0, "too_close_to_tell": 1}, "mean_difference": -0.0833, "mean_absolute_difference_as_percent_of_the_mean_size": 5.0, "mean_absolute_difference_in_changes_between_members_as_percent_of_their_mean_size": 22.5}, "ωB97M-V against r²SCAN+rVV10": {"on_each_member's_sign": {"agree": 3, "disagree": 0}, "on_each_pair's_order": {"agree": 2, "disagree": 0, "too_close_to_tell": 1}, "mean_difference": 0.0633, "mean_absolute_difference_as_percent_of_the_mean_size": 3.8, "mean_absolute_difference_in_changes_between_members_as_percent_of_their_mean_size": 15.0}, "CCSD(T) on a cluster against r²SCAN+rVV10": {"on_each_member's_sign": {"agree": 3, "disagree": 0}, "on_each_pair's_order": {"agree": 3, "disagree": 0}, "mean_difference": 0.153, "mean_absolute_difference_as_percent_of_the_mean_size": 9.1, "mean_absolute_difference_in_changes_between_members_as_percent_of_their_mean_size": 12.5}, "RPBE against r²SCAN+rVV10": {"on_each_member's_sign": {"agree": 3, "disagree": 0}, "on_each_pair's_order": {"agree": 3, "disagree": 0}, "mean_difference": 0.423, "mean_absolute_difference_as_percent_of_the_mean_size": 25.2, "mean_absolute_difference_in_changes_between_members_as_percent_of_their_mean_size": 30.0}}}, {"quantity": "the largest rise on the whole way from the reactants to the products, any desorption included, in eV", "methods_and_checks": ["Plane-wave PAW DFT on slabs in the DFT code, with no zero-point terms. A learned potential proposed the structures, r²SCAN+rVV10 converged them, and any other method is a single point on those. This sort of step hasn't been checked against measurements. Where 17 of our saddles' energies from the gas were set against experiments, mostly for small molecules on silicon and metals, r²SCAN+rVV10 was off by 0.38 eV on average (70% of their mean size), and too low in 16. On the same structures the error was 0.30 eV (55%) in rev-vdW-DF2, 0.28 eV (51%) in RPBE. RPBE has no dispersion term, so can put a state that dispersion binds, as it does a large adsorbed molecule, far too high. The methods' agreement is therefore also counted without it. A value “on a cluster” is a hybrid's on the slab, corrected to the named method on a cluster that is cut from it, and so isn't independent of that hybrid's."], "members": [{"member": "GeH₄(g) + Cl* → H* + GeH₃Cl(g)", "r²SCAN+rVV10": 1.59, "CCSD(T) on a cluster": 1.72, "HSE06-D3(BJ)": 1.54, "rev-vdW-DF2": 1.46, "RPBE": 2.13, "ωB97M-V": 1.62}, {"member": "H₂(g) + Cl* → H* + HCl(g)", "r²SCAN+rVV10": 1.92, "CCSD(T) on a cluster": 2.1, "HSE06-D3(BJ)": 1.93, "rev-vdW-DF2": 1.88, "RPBE": 2.27, "ωB97M-V": 2.01}, {"member": "SiH₄(g) + Cl* → H* + SiH₃Cl(g)", "r²SCAN+rVV10": 1.52, "CCSD(T) on a cluster": 1.67, "HSE06-D3(BJ)": 1.49, "rev-vdW-DF2": 1.44, "RPBE": 2.07, "ωB97M-V": 1.59}], "agreement": {"margin": 0.03, "all methods but CCSD(T) on a cluster and RPBE": {"on_each_member's_sign": {"agree": 3, "disagree": 0}, "on_each_pair's_order": {"agree": 2, "disagree": 0, "too_close_to_tell": 1}}, "all methods": {"on_each_member's_sign": {"agree": 3, "disagree": 0}, "on_each_pair's_order": {"agree": 2, "disagree": 0, "too_close_to_tell": 1}}, "HSE06-D3(BJ) against r²SCAN+rVV10": {"on_each_member's_sign": {"agree": 3, "disagree": 0}, "on_each_pair's_order": {"agree": 3, "disagree": 0}, "mean_difference": -0.0233, "mean_absolute_difference_as_percent_of_the_mean_size": 1.8, "mean_absolute_difference_in_changes_between_members_as_percent_of_their_mean_size": 15.0}, "rev-vdW-DF2 against r²SCAN+rVV10": {"on_each_member's_sign": {"agree": 3, "disagree": 0}, "on_each_pair's_order": {"agree": 2, "disagree": 0, "too_close_to_tell": 1}, "mean_difference": -0.0833, "mean_absolute_difference_as_percent_of_the_mean_size": 5.0, "mean_absolute_difference_in_changes_between_members_as_percent_of_their_mean_size": 22.5}, "ωB97M-V against r²SCAN+rVV10": {"on_each_member's_sign": {"agree": 3, "disagree": 0}, "on_each_pair's_order": {"agree": 2, "disagree": 0, "too_close_to_tell": 1}, "mean_difference": 0.0633, "mean_absolute_difference_as_percent_of_the_mean_size": 3.8, "mean_absolute_difference_in_changes_between_members_as_percent_of_their_mean_size": 15.0}, "CCSD(T) on a cluster against r²SCAN+rVV10": {"on_each_member's_sign": {"agree": 3, "disagree": 0}, "on_each_pair's_order": {"agree": 3, "disagree": 0}, "mean_difference": 0.153, "mean_absolute_difference_as_percent_of_the_mean_size": 9.1, "mean_absolute_difference_in_changes_between_members_as_percent_of_their_mean_size": 12.5}, "RPBE against r²SCAN+rVV10": {"on_each_member's_sign": {"agree": 3, "disagree": 0}, "on_each_pair's_order": {"agree": 3, "disagree": 0}, "mean_difference": 0.48, "mean_absolute_difference_as_percent_of_the_mean_size": 28.6, "mean_absolute_difference_in_changes_between_members_as_percent_of_their_mean_size": 50.0}}}, {"quantity": "the saddle's energy from the gas, in eV", "methods_and_checks": ["Plane-wave PAW DFT on slabs in the DFT code, with no zero-point terms. A learned potential proposed the structures, r²SCAN+rVV10 converged them, and any other method is a single point on those. This sort of step hasn't been checked against measurements. Where 17 of our saddles' energies from the gas were set against experiments, mostly for small molecules on silicon and metals, r²SCAN+rVV10 was off by 0.38 eV on average (70% of their mean size), and too low in 16. On the same structures the error was 0.30 eV (55%) in rev-vdW-DF2, 0.28 eV (51%) in RPBE. RPBE has no dispersion term, so can put a state that dispersion binds, as it does a large adsorbed molecule, far too high. The methods' agreement is therefore also counted without it. A value “on a cluster” is a hybrid's on the slab, corrected to the named method on a cluster that is cut from it, and so isn't independent of that hybrid's."], "members": [{"member": "GeH₄(g) + Cl* → H* + GeH₃Cl(g)", "r²SCAN+rVV10": 1.46, "CCSD(T) on a cluster": 1.57, "HSE06-D3(BJ)": 1.35, "rev-vdW-DF2": 1.34, "RPBE": 2.13, "ωB97M-V": 1.46}, {"member": "H₂(g) + Cl* → H* + HCl(g)", "r²SCAN+rVV10": 1.9, "CCSD(T) on a cluster": 2.06, "HSE06-D3(BJ)": 1.88, "rev-vdW-DF2": 1.84, "RPBE": 2.28, "ωB97M-V": 1.98}, {"member": "SiH₄(g) + Cl* → H* + SiH₃Cl(g)", "r²SCAN+rVV10": 1.39, "CCSD(T) on a cluster": 1.52, "HSE06-D3(BJ)": 1.31, "rev-vdW-DF2": 1.31, "RPBE": 2.07, "ωB97M-V": 1.44}], "agreement": {"margin": 0.03, "all methods but CCSD(T) on a cluster and RPBE": {"on_each_member's_sign": {"agree": 3, "disagree": 0}, "on_each_pair's_order": {"agree": 2, "disagree": 0, "too_close_to_tell": 1}}, "all methods": {"on_each_member's_sign": {"agree": 3, "disagree": 0}, "on_each_pair's_order": {"agree": 2, "disagree": 0, "too_close_to_tell": 1}}, "HSE06-D3(BJ) against r²SCAN+rVV10": {"on_each_member's_sign": {"agree": 3, "disagree": 0}, "on_each_pair's_order": {"agree": 3, "disagree": 0}, "mean_difference": -0.07, "mean_absolute_difference_as_percent_of_the_mean_size": 4.4, "mean_absolute_difference_in_changes_between_members_as_percent_of_their_mean_size": 17.6}, "rev-vdW-DF2 against r²SCAN+rVV10": {"on_each_member's_sign": {"agree": 3, "disagree": 0}, "on_each_pair's_order": {"agree": 2, "disagree": 0, "too_close_to_tell": 1}, "mean_difference": -0.0867, "mean_absolute_difference_as_percent_of_the_mean_size": 5.5, "mean_absolute_difference_in_changes_between_members_as_percent_of_their_mean_size": 11.8}, "ωB97M-V against r²SCAN+rVV10": {"on_each_member's_sign": {"agree": 3, "disagree": 0}, "on_each_pair's_order": {"agree": 2, "disagree": 0, "too_close_to_tell": 1}, "mean_difference": 0.0433, "mean_absolute_difference_as_percent_of_the_mean_size": 2.7, "mean_absolute_difference_in_changes_between_members_as_percent_of_their_mean_size": 15.7}, "CCSD(T) on a cluster against r²SCAN+rVV10": {"on_each_member's_sign": {"agree": 3, "disagree": 0}, "on_each_pair's_order": {"agree": 3, "disagree": 0}, "mean_difference": 0.133, "mean_absolute_difference_as_percent_of_the_mean_size": 8.4, "mean_absolute_difference_in_changes_between_members_as_percent_of_their_mean_size": 9.8}, "RPBE against r²SCAN+rVV10": {"on_each_member's_sign": {"agree": 3, "disagree": 0}, "on_each_pair's_order": {"agree": 3, "disagree": 0}, "mean_difference": 0.577, "mean_absolute_difference_as_percent_of_the_mean_size": 36.4, "mean_absolute_difference_in_changes_between_members_as_percent_of_their_mean_size": 58.8}}}, {"quantity": "the adsorption energy, in eV", "methods_and_checks": ["Plane-wave PAW DFT on slabs in the DFT code, with no zero-point terms. A learned potential proposed the structures, r²SCAN+rVV10 converged them, and any other method is a single point on those. This sort of step hasn't been checked against measurements. Where 17 of our saddles' energies from the gas were set against experiments, mostly for small molecules on silicon and metals, r²SCAN+rVV10 was off by 0.38 eV on average (70% of their mean size), and too low in 16. On the same structures the error was 0.30 eV (55%) in rev-vdW-DF2, 0.28 eV (51%) in RPBE. RPBE has no dispersion term, so can put a state that dispersion binds, as it does a large adsorbed molecule, far too high. The methods' agreement is therefore also counted without it. A value “on a cluster” is a hybrid's on the slab, corrected to the named method on a cluster that is cut from it, and so isn't independent of that hybrid's."], "members": [{"member": "GeH₄(g) + Cl* → H* + GeH₃Cl(g)", "r²SCAN+rVV10": -0.13, "CCSD(T) on a cluster": -0.16, "HSE06-D3(BJ)": -0.18, "rev-vdW-DF2": -0.13, "RPBE": 0.09, "ωB97M-V": -0.16}, {"member": "H₂(g) + Cl* → H* + HCl(g)", "r²SCAN+rVV10": -0.03, "CCSD(T) on a cluster": -0.04, "HSE06-D3(BJ)": -0.05, "rev-vdW-DF2": -0.04, "RPBE": 0.01, "ωB97M-V": -0.04}, {"member": "SiH₄(g) + Cl* → H* + SiH₃Cl(g)", "r²SCAN+rVV10": -0.13, "CCSD(T) on a cluster": -0.15, "HSE06-D3(BJ)": -0.17, "rev-vdW-DF2": -0.13, "RPBE": 0.08, "ωB97M-V": -0.15}], "agreement": {"margin": 0.03, "all methods but CCSD(T) on a cluster and RPBE": {"on_each_member's_sign": {"agree": 2, "disagree": 0, "too_close_to_tell": 1}, "on_each_pair's_order": {"agree": 2, "disagree": 0, "too_close_to_tell": 1}}, "all methods": {"on_each_member's_sign": {"agree": 0, "disagree": 2, "too_close_to_tell": 1}, "on_each_pair's_order": {"agree": 0, "disagree": 2, "too_close_to_tell": 1}}, "HSE06-D3(BJ) against r²SCAN+rVV10": {"on_each_member's_sign": {"agree": 2, "disagree": 0, "too_close_to_tell": 1}, "on_each_pair's_order": {"agree": 2, "disagree": 0, "too_close_to_tell": 1}, "mean_difference": -0.0367, "mean_absolute_difference_as_percent_of_the_mean_size": 37.9, "mean_absolute_difference_in_changes_between_members_as_percent_of_their_mean_size": 30.0}, "rev-vdW-DF2 against r²SCAN+rVV10": {"on_each_member's_sign": {"agree": 2, "disagree": 0, "too_close_to_tell": 1}, "on_each_pair's_order": {"agree": 2, "disagree": 0, "too_close_to_tell": 1}, "mean_difference": -0.00333, "mean_absolute_difference_as_percent_of_the_mean_size": 3.4, "mean_absolute_difference_in_changes_between_members_as_percent_of_their_mean_size": 10.0}, "ωB97M-V against r²SCAN+rVV10": {"on_each_member's_sign": {"agree": 2, "disagree": 0, "too_close_to_tell": 1}, "on_each_pair's_order": {"agree": 2, "disagree": 0, "too_close_to_tell": 1}, "mean_difference": -0.02, "mean_absolute_difference_as_percent_of_the_mean_size": 20.7, "mean_absolute_difference_in_changes_between_members_as_percent_of_their_mean_size": 20.0}, "CCSD(T) on a cluster against r²SCAN+rVV10": {"on_each_member's_sign": {"agree": 2, "disagree": 0, "too_close_to_tell": 1}, "on_each_pair's_order": {"agree": 2, "disagree": 0, "too_close_to_tell": 1}, "mean_difference": -0.02, "mean_absolute_difference_as_percent_of_the_mean_size": 20.7, "mean_absolute_difference_in_changes_between_members_as_percent_of_their_mean_size": 20.0}, "RPBE against r²SCAN+rVV10": {"on_each_member's_sign": {"agree": 0, "disagree": 2, "too_close_to_tell": 1}, "on_each_pair's_order": {"agree": 0, "disagree": 2, "too_close_to_tell": 1}, "mean_difference": 0.157, "mean_absolute_difference_as_percent_of_the_mean_size": 162.1, "mean_absolute_difference_in_changes_between_members_as_percent_of_their_mean_size": 180.0}}}, {"quantity": "the reaction energy, in eV", "methods_and_checks": ["Plane-wave PAW DFT on slabs in the DFT code, with no zero-point terms. A learned potential proposed the structures, r²SCAN+rVV10 converged them, and any other method is a single point on those. This sort of step hasn't been checked against measurements. Where 17 of our saddles' energies from the gas were set against experiments, mostly for small molecules on silicon and metals, r²SCAN+rVV10 was off by 0.38 eV on average (70% of their mean size), and too low in 16. On the same structures the error was 0.30 eV (55%) in rev-vdW-DF2, 0.28 eV (51%) in RPBE. RPBE has no dispersion term, so can put a state that dispersion binds, as it does a large adsorbed molecule, far too high. The methods' agreement is therefore also counted without it. A value “on a cluster” is a hybrid's on the slab, corrected to the named method on a cluster that is cut from it, and so isn't independent of that hybrid's."], "members": [{"member": "GeH₄(g) + Cl* → H* + GeH₃Cl(g)", "r²SCAN+rVV10": 0.26, "CCSD(T) on a cluster": 0.25, "HSE06-D3(BJ)": 0.28, "rev-vdW-DF2": 0.26, "RPBE": 0.06, "ωB97M-V": 0.25}, {"member": "H₂(g) + Cl* → H* + HCl(g)", "r²SCAN+rVV10": 0.79, "CCSD(T) on a cluster": 0.71, "HSE06-D3(BJ)": 0.76, "rev-vdW-DF2": 0.78, "RPBE": 0.52, "ωB97M-V": 0.73}, {"member": "SiH₄(g) + Cl* → H* + SiH₃Cl(g)", "r²SCAN+rVV10": 0.0, "CCSD(T) on a cluster": -0.02, "HSE06-D3(BJ)": 0.04, "rev-vdW-DF2": 0.03, "RPBE": -0.16, "ωB97M-V": -0.01}], "agreement": {"margin": 0.03, "all methods but CCSD(T) on a cluster and RPBE": {"on_each_member's_sign": {"agree": 2, "disagree": 0, "too_close_to_tell": 1}, "on_each_pair's_order": {"agree": 3, "disagree": 0}}, "all methods": {"on_each_member's_sign": {"agree": 2, "disagree": 1}, "on_each_pair's_order": {"agree": 3, "disagree": 0}}, "HSE06-D3(BJ) against r²SCAN+rVV10": {"on_each_member's_sign": {"agree": 2, "disagree": 0, "too_close_to_tell": 1}, "on_each_pair's_order": {"agree": 3, "disagree": 0}, "mean_difference": 0.01, "mean_absolute_difference_as_percent_of_the_mean_size": 8.6, "mean_absolute_difference_in_changes_between_members_as_percent_of_their_mean_size": 8.9}, "rev-vdW-DF2 against r²SCAN+rVV10": {"on_each_member's_sign": {"agree": 2, "disagree": 0, "too_close_to_tell": 1}, "on_each_pair's_order": {"agree": 3, "disagree": 0}, "mean_difference": 0.00667, "mean_absolute_difference_as_percent_of_the_mean_size": 3.8, "mean_absolute_difference_in_changes_between_members_as_percent_of_their_mean_size": 5.1}, "ωB97M-V against r²SCAN+rVV10": {"on_each_member's_sign": {"agree": 2, "disagree": 0, "too_close_to_tell": 1}, "on_each_pair's_order": {"agree": 3, "disagree": 0}, "mean_difference": -0.0267, "mean_absolute_difference_as_percent_of_the_mean_size": 7.6, "mean_absolute_difference_in_changes_between_members_as_percent_of_their_mean_size": 6.3}, "CCSD(T) on a cluster against r²SCAN+rVV10": {"on_each_member's_sign": {"agree": 2, "disagree": 0, "too_close_to_tell": 1}, "on_each_pair's_order": {"agree": 3, "disagree": 0}, "mean_difference": -0.0367, "mean_absolute_difference_as_percent_of_the_mean_size": 10.5, "mean_absolute_difference_in_changes_between_members_as_percent_of_their_mean_size": 8.9}, "RPBE against r²SCAN+rVV10": {"on_each_member's_sign": {"agree": 2, "disagree": 0, "too_close_to_tell": 1}, "on_each_pair's_order": {"agree": 3, "disagree": 0}, "mean_difference": -0.21, "mean_absolute_difference_as_percent_of_the_mean_size": 60.0, "mean_absolute_difference_in_changes_between_members_as_percent_of_their_mean_size": 13.9}}}]}